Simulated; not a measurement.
{"formula": "ScGeSbO6", "space_group": "P4_2nm", "property": "electronic permittivity and Born charges", "method": {"name": "HSE06 perturbation theory, with the ions held, on the structure from r²SCAN", "program": "dft", "known_error": "In our tests of HSE06 on 19 crystals without moments, the electronic permittivity was typically 2% from the measured one, and at worst 35% too low."}, "notes": ["The indices and the reflectance, at normal incidence, hold well below the gap and above the vibrations, and the polarisability is by Clausius and Mossotti's relation. A single permittivity is a mean over directions, and the single index and the reflectance follow from the mean electronic permittivity. The principal indices are listed lowest first, and the birefringence is their spread.", "Tensors have x along a and y in the plane of a and b, and a Born tensor is that of the atom at its site's listed position, with a row for each direction of the field. An element's sites are numbered in the structure's order.", "The structure's stability wasn't tested in HSE06.", "The values leave out spin–orbit coupling.", "The remaining notes are on the crystal's structure and ground state.", "The gap in r²SCAN is typically 20 to 30% too narrow, by our tests."], "values": {"electronic_permittivity": 3.97, "refractive_index": 1.99, "principal_refractive_indices": [1.958, 1.958, 2.06], "birefringence": 0.102, "reflectance_below_the_gap": 0.11, "electronic_polarisability_Å3_per_formula_unit": 11.7, "electronic_permittivity_tensor": [[3.83, 0, 0], [0, 3.83, 0], [0, 0, 4.24]], "born_charges_e": [{"site": "Sc", "mean": 3.99, "tensor": [[3.79, -0.38, 0], [-0.38, 3.79, 0], [0, 0, 4.38]]}, {"site": "Ge", "mean": 4.43, "tensor": [[4.35, -0.53, 0], [-0.53, 4.35, 0], [0, 0, 4.61]]}, {"site": "Sb", "mean": 4.98, "tensor": [[4.89, -0.52, 0], [-0.52, 4.89, 0], [0, 0, 5.15]]}, {"site": "O1", "mean": -2.2, "tensor": [[-2.1, -0.72, 0.01], [-0.72, -2.1, 0.01], [-0.03, -0.03, -2.41]]}, {"site": "O2", "mean": -2.28, "tensor": [[-2.25, -0.89, 0.09], [-0.89, -2.25, 0.09], [-0.05, -0.05, -2.33]]}, {"site": "O3", "mean": -2.22, "tensor": [[-2.17, -0.85, -0.06], [-0.85, -2.17, -0.06], [0.02, 0.02, -2.33]]}]}, "structure": {"cell": {"a": 4.631, "c": 9.16}, "sites": [["Sc", "2a", 0, 0, 0], ["Ge", "2a", 0, 0, 0.332], ["Sb", "2a", 0, 0, 0.6668], ["O", "4c", 0.184, 0.184, 0.4934], ["O", "4c", 0.1955, 0.1955, 0.1784], ["O", "4c", 0.2069, 0.2069, 0.8257]], "relaxed_in": "r²SCAN", "starting_structure": "a calculated one from the Alexandria database"}, "ground_state": {"method": "r²SCAN", "program": "dft", "energy_above_hull_meV_per_atom": 48, "magnetic_order": "none"}, "notes_on_the_results": {"notes": ["The remaining notes are on the crystal's structure and ground state.", "The crystal lies 48 meV per atom above another structure of this formula, one from our own calculations in space group P321."]}, "run_times": {"this_property": ["HSE06 single point (18 atoms, 32 k-points): 36 s on 16 vCPUs (Intel Xeon).", "HSE06 DFPT permittivity and Born charges with their ground state (18 atoms, 32 k-points, further k-points of its own for the field's response): 87 s on 16 vCPUs (Intel Xeon).", "Together these used 33 vCPU-minutes."]}}